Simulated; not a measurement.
{"formula": "MnPt5", "space_group": "Cmmm", "property": "phonon-limited electrical resistivity", "method": {"name": "Harmonic phonons and their coupling to each spin's electrons by linear response in PBEsol, without spin–orbit coupling, and then the Boltzmann equation with the spins held in the ground state's order, whose result our own script scales to the converged plasma energies", "program": "dft", "known_error": "It leaves out magnons and disorder of the spins, and in our tests it gave 0.24 to 0.79 times the measured resistivities of seven magnets that are ordered at 300 K, and Fe's current a polarisation of 21%, against 77% measured in a film (arXiv:2412.20531)."}, "notes": ["Its metals are perfectly ordered here, and a real alloy of them may not be. The resistivity is the ordered model's. Scattering by disorder is left out, and can far outweigh the phonons', so the disordered alloy's may be many times higher.", "The mesh of phonons stands for a supercell 11 Å wide.", "The resistivity that is given without an axis is the inverse of the conductivity's mean over directions, any mean free path is a mean too, and each plasma energy a root mean square.", "Magnons and disorder of the spins are left out. They add to the resistivity and mix the two spins' currents, the more so the nearer the ordering temperature is, which isn't calculated here. Spin–orbit coupling, which mixes the spins, is left out too, and may matter with Pt.", "A magnet's phonons are interpolated plainly, with no correction from the mesh for the Fermi surface, which can put λ a fifth or more off.", "These numbers are for spins that are held in order, which can itself make directions differ. If the real crystal orders only below 300 K, or not at all, then at 300 K its current isn't polarised, and any disordered moments may scatter more than the phonons do.", "It's in PBEsol since we don't run r²SCAN's linear response on magnets.", "The remaining notes are on the crystal's structure and ground state.", "r²SCAN can give a metal moments that are too large, or that the real one lacks, and can choose the wrong order."], "caution": "Some of these results are doubtful; see the notes after them.", "structure": {"cell": {"a": 3.907, "b": 11.85, "c": 3.913}, "sites": [["Mn", "2a", 0, 0, 0], ["Pt", "2c", 0.5, 0, 0.5], ["Pt", "4i", 0, 0.3394, 0], ["Pt", "4j", 0, 0.1672, 0.5]], "relaxed_in": "r²SCAN", "starting_structure": "a calculated one from the Alexandria database"}, "values": {"resistivity_300K_microohm_cm": 11, "resistivity_by_axis_300K_microohm_cm": {"a": 9.5, "b": 13, "c": 11}, "current_weighted_mean_free_path_300K_nm": 9.0, "currents_spin_polarisation_towards_the_majority_percent": 33, "largest_size_of_that_polarisation_along_any_direction_percent": 47, "carriers_by_spin": {"majority": {"plasma_energy_eV": 4.6, "states_at_fermi_level_per_eV_per_atom": 0.61, "electron_phonon_coupling_lambda": 0.28, "transport_electron_phonon_coupling": 0.3}, "minority": {"plasma_energy_eV": 3.5, "states_at_fermi_level_per_eV_per_atom": 0.41, "electron_phonon_coupling_lambda": 0.33, "transport_electron_phonon_coupling": 0.35}}}, "ground_state": {"method": "r²SCAN", "program": "dft", "energy_above_hull_meV_per_atom": 0, "magnetic_order": "ferromagnetic"}, "notes_on_the_results": {"notes": ["The values aren't for the structure given, but for the one to which it relaxes again in PBEsol, where its volume is 2.6% smaller. The moments within its atoms' spheres are 15% below the ground state's, and its net moment is 4.50 μB per formula unit, against the ground state's 5.18.", "The current is shared between the spins by Ziman's formula, as if only phonons scattered, and no collision flipped a spin. Its polarisation is then +33% in the mean over directions, and runs from +19% to +47% with the direction.", "Any mean free path isn't scaled to the converged plasma energies, and its convergence wasn't checked. With an eighth of the points on the mesh for the Fermi surface, the resistivity differs by up to 1%. For any spin that carries much of the current, the full mesh's density of states is within 3% of the converged one. The phonons' own mesh wasn't refined. The phonons were calculated directly at none of the wavevectors that would double the primitive cell, so an instability there could be missed."]}, "run_times": {"this_property": ["PBEsol single point, 2 runs (6 atoms, spin-polarised): 4 s (120 k-points) and 15 s (972 k-points) on 4 vCPUs (AMD EPYC).", "PBEsol relaxation (6 atoms, 400 k-points, spin-polarised, 5 steps): 12 s on 4 vCPUs (AMD EPYC).", "PBEsol DFPT electron–phonon coupling with its ground state and Boltzmann resistivity (6 atoms, 405 k-points, 15-point q-mesh, 7,680-point fine k- and q-mesh, spin-polarised): 26 min on 60 vCPUs (Intel Xeon).", "Together these used 26 vCPU-hours."]}}